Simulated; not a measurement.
{"formula": "V4Mn3Co", "space_group": "Pmmm", "property": "magnetic moments under pressure", "method": {"name": "r²SCAN, from cells of slightly less and more volume with the shape and atoms relaxed, at 0 K", "program": "dft", "known_error": "In our tests of r²SCAN on three strongly magnetic metals, the net moment's fall with pressure was within 12% of the measured one in two of them, but three times too small in YFe₂, and in 29 crystals whose d ln m/d ln V was 1 or more, another meta-GGA found no magnetic order in half, and typically differed by a factor of two in the rest."}, "notes": ["r²SCAN can give V, Cr or Mn moments that are too large, or that the real metal lacks, and may then make it far too soft. In one test, on ten metals in which a third or more of the atoms were of those elements and had at least 1 μB, three bulk moduli were 24 to 43% below the measured ones, and the rest within 18%.", "The remaining notes are on the crystal's structure and ground state.", "r²SCAN puts the magnetic metals Cr, Fe and Co too low in energy beside many of their compounds, so one that has been made can seem unstable, most of all where that element is among its competing phases.", "r²SCAN can give a metal moments that are too large, or that the real one lacks, and can choose the wrong order.", "r²SCAN's large moments on V made several metals' volumes over 5% too large in our tests."], "structure": {"cell": {"a": 2.97, "b": 4.129, "c": 8.254}, "sites": [["V", "1a", 0, 0, 0], ["V", "1c", 0, 0, 0.5], ["V", "2r", 0, 0.5, 0.2546], ["Mn", "1f", 0.5, 0.5, 0], ["Mn", "2s", 0.5, 0, 0.2528], ["Co", "1h", 0.5, 0.5, 0.5]], "relaxed_in": "r²SCAN", "starting_structure": "a calculated one from the Alexandria database"}, "values": {"log_moment_slope_with_log_volume": 2.96, "hydrostatic_bulk_modulus_GPa": 91.7}, "ground_state": {"method": "r²SCAN", "program": "dft", "energy_above_hull_meV_per_atom": 45, "magnetic_order": "ferrimagnetic"}, "notes_on_the_results": {"notes": ["With 2% less and more volume (steps of 0.02 in ln V), and the shape and atoms relaxed, in the same magnetic order, the pressure changes by +1.69 and −1.97 GPa, which is a bulk modulus of 91.7 GPa. Each 1% of volume changes a by 0.42%, b by 0.27% and c by 0.32%.", "The integral of the spin density's size, which is 2.02 μB per atom, changes by −6.71% when squeezed and by +5.12% when stretched, so d ln m/d ln V is 2.96. The net moment changes by +0.127 and −0.105 μB per formula unit."]}, "run_times": {"this_property": ["r²SCAN relaxation in a fixed cell, 6 runs (8 atoms, 840 k-points, spin-polarised): from 24 s (2 steps) to 49 s (4 steps) on 16 vCPUs (Intel Xeon), summing to 3.7 min."]}}